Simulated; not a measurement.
{"formula": "Hf5NbRu4", "space_group": "P4/mmm", "property": "Bader charges", "method": {"name": "r²SCAN, with Bader's analysis of the density", "program": "our DFT code", "known_error": "In our tests on over 100 crystals, our DFT code's and VASP's mean charges of an element differed by 0.01 e in the median, and by about 0.3 e at most, in perchlorates, where our DFT code's match a calculation with all the electrons."}, "notes": ["Sites are numbered by element in the order of the structure's list, and are given only where an element's atoms differ by 0.05 e or more.", "A Bader charge is not an oxidation state: in a salt it's usually smaller, and in an alloy it also counts how the atoms share the space.", "Our own script averages the atoms' charges, and gives any maximum of the density on a bond between two like atoms of a non-metal or metalloid to those atoms.", "Electrons between the atoms, as in an electride, count as an atom's unless the density has a maximum there.", "The values leave out spin–orbit coupling."], "structure": {"cell": {"a": 3.232, "c": 16.715}, "sites": [["Hf", "1a", 0, 0, 0], ["Hf", "2g", 0, 0, 0.1938], ["Hf", "2g", 0, 0, 0.3867], ["Nb", "1d", 0.5, 0.5, 0.5], ["Ru", "2h", 0.5, 0.5, 0.0965], ["Ru", "2h", 0.5, 0.5, 0.2894]], "relaxed_in": "r²SCAN", "starting_structure": "a calculated one from the Alexandria database"}, "values": {"mean_charges_e": {"Hf": 1.4, "Nb": -0.57, "Ru": -1.61}, "charges_of_unlike_sites_e": {"Hf1": 1.58, "Hf2": 1.58, "Hf3": 1.13, "Ru1": -1.58, "Ru2": -1.64}, "mean_basin_volumes_Å3": {"Hf": 13.7, "Nb": 21.6, "Ru": 21.2}}, "ground_state": {"method": "r²SCAN", "program": "our DFT code", "energy_above_hull_meV_per_atom": 21, "magnetic_order": "none"}, "run_times": {"this_property": ["Our DFT code, r²SCAN single point with Bader charges (10 atoms, 484 k-points): 33 s on 4 vCPUs (AMD EPYC)."]}}